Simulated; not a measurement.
{"title": "The residual resistivity of ZrN (rock salt) with Si on sites of Zr, 5.8 for each 100 of all its sites, which is 12% of its Zr sites", "composition, at.%": {"Zr": 44.2, "N": 50.0, "Si": 5.8}, "the perfect crystal": "ZrN (rock salt), Fm-3m (225)", "series": ["The residual resistivity of ZrN (rock salt) with Si on sites of Zr", "The residual resistivity of ZrN (rock salt) with defects, about 6 for each 100 of all the crystal's sites", "The residual resistivity of nitrides with Si on sites of the other element, about 6 for each 100 of all the crystal's sites"], "method": "The Kubo–Greenwood formula, summed by our own script on the levels and velocities of plane-wave PAW DFT in VASP 6.6.1, in r²SCAN, PBEsol and LDA, all on structures that PBEsol relaxed at 520 eV on 2×2×2 k-points. Each method has one self-consistent run on each cell, on 8 other inequivalent k-points, at 400 eV, with a Gaussian smearing of 0.1 eV and the PBE PAW datasets N, Si and Zr_sv. The runs have no spin, and no moments were tried. A periodic cell conducts perfectly by itself, so each one's conductivity, as a mean over directions, was summed with an added scattering rate η of 0.1 to 0.5 eV (a Lorentzian's half width), and fitted to 1/(ρ + aη) + cη. The result is the cells' mean ρ, and the extrapolation is our own. The atoms are at rest, so it leaves out phonons, as well as grain boundaries, surfaces, spin–orbit coupling and localisation beyond the cell.", "structures found by": "Three supercells of different shapes each had 104 Zr and 104 N sites. In each, 12 random Zr atoms were replaced by Si. Each cell was shaken and relaxed on the learned potential PET-MAD, and PBEsol then relaxed its atoms and its cell. The disorder is frozen in, and wasn't annealed. We didn't calculate whether the crystal would hold so much, or would hold it in this form, so a real film may instead have other defects, clusters or a second phase.", "our tests": "We compared about 680 of our results with about 3 defects for each 100 sites, in PBEsol, with the dilute limit by another method and program, which they needn't match exactly. In hosts with ample carriers, about 530 defects with no spin gave a median of 0.99 times that limit, with four fifths between 0.78 and 1.22 times, and all between 0.3 and 2.5. Another 70 weak scatterers, whose limit is under 5 µΩ·cm, gave 0.8 to 2.3 times, and 34 that were run with spin 0.2 to 1.9. In semimetals and other hosts with few carriers, 46 gave 0.1 to 3.3 times. That leaves out the cases that we call unresolved and ten whose guests lay in another place, and no larger amount was compared. The functionals share these errors, so their spread is no bound on them.", "lab check": "This method narrowly passed its lab check on crystals. r²SCAN (or PBEsol, for three with moments) was off by a factor of 1.32 on average, where our limit for passing is 1.35, against the measured residual resistivities of 21 crystals with 2 to 26% of vacancies or solutes. It gave 0.6 to 1.3 times the measured value, but 3.5 times for one nitride whose perfect crystal is unstable. It put in the right order all ten pairs that differ only in amount, and whose measured values differ by over 20%. None had interstitials or exchanged atoms, and none was of NiAl, TiN, Ru, Mo, Rh or Ir.", "results": {"r²SCAN": {"the residual resistivity, in µΩ·cm": 70.2, "the same from each cell alone, µΩ·cm": [74.7, 71.7, 64.0], "the same from η of 0.2 to 0.6 eV, µΩ·cm": 72.8, "the same for the perfect crystal, which should give zero, µΩ·cm": 0.1, "states at the Fermi level, per eV and atom": 0.31, "the perfect crystal's states there": 0.31}, "PBEsol": {"the residual resistivity, in µΩ·cm": 67.4, "the same from each cell alone, µΩ·cm": [73.1, 67.7, 61.3], "the same from η of 0.2 to 0.6 eV, µΩ·cm": 69.9, "the same for the perfect crystal, which should give zero, µΩ·cm": 0.1, "states at the Fermi level, per eV and atom": 0.32, "the perfect crystal's states there": 0.32}, "LDA": {"the residual resistivity, in µΩ·cm": 67.2, "the same from each cell alone, µΩ·cm": [73.0, 67.6, 61.0], "the same from η of 0.2 to 0.6 eV, µΩ·cm": 69.8, "the same for the perfect crystal, which should give zero, µΩ·cm": 0.1, "states at the Fermi level, per eV and atom": 0.32, "the perfect crystal's states there": 0.32}}, "the methods' range, as % of their mean": 4, "the resistivity over the number of defects for each 100 of all the sites, µΩ·cm": {"r²SCAN": 12, "PBEsol": 12, "LDA": 12}, "each element's rough share of the states at the Fermi level within the atoms' spheres, in r²SCAN, %": {"Zr": 80, "N": 17, "Si": 3}, "the relaxed cells, in PBEsol": {"density, g/cm³": 7.04, "the perfect crystal's density, g/cm³": 7.4, "swelling over the perfect crystal with as many sites, % by volume (unsure by 0.5 points or more)": -2.2, "the largest principal strain of any cell against the perfect crystal, at equal volumes, % (unsure by up to 2 points)": 0.3, "rms move of the atoms from their sites, Å": 0.19, "shortest and typical distance from an atom of the first element to the nearest of the second, Å": {"Si–Si": [2.77, 2.99], "Si–Zr": [2.85, 2.97], "Si–N": [1.77, 1.82], "Zr–Zr": [3.08, 3.15], "Zr–N": [2.16, 2.24], "N–N": [2.59, 2.95]}}, "the first cell": {"vectors, Å": [[6.776, -9.056, 6.807], [-11.281, -6.785, -0.005], [4.5, -6.772, -11.301]], "atoms, Å": [["N", -2.26, -18.09, -4.5], ["N", 4.51, -18.09, -2.47], ["N", 6.96, -15.83, -2.23], ["N", 9.02, -13.7, -2.23], ["N", 0.0, -18.1, -2.24], ["N", 2.25, -11.31, -6.77], ["N", 4.5, -9.05, -6.78], ["N", -4.51, -13.58, -6.79], ["N", -0.01, -15.86, -4.49], ["N", 2.26, -13.58, -4.48], ["N", 4.51, -11.31, -4.49], ["N", -4.53, -15.83, -4.5], ["N", 2.28, -15.84, -2.24], ["N", 4.47, -13.58, -2.25], ["N", 6.74, -11.3, -2.23], ["N", -2.25, -15.7, -2.23], ["N", -4.55, -9.02, -6.31], ["N", 4.5, -15.84, 0.06], ["N", 6.76, -13.57, 0.03], ["N", -2.27, -18.14, 0.02], ["N", -2.26, -11.31, -6.73], ["N", -0.01, -9.03, -6.4], ["N", 2.25, -6.79, -7.06], ["N", -6.78, -11.3, -6.78], ["N", -2.27, -13.58, -4.53], ["N", -0.03, -11.31, -4.51], ["N", 2.07, -9.03, -4.49], ["N", 4.51, -6.8, -4.48], ["N", -4.52, -11.13, -4.48], ["N", -0.45, -13.55, -2.25], ["N", 2.24, -11.3, -2.26], ["N", 4.46, -9.04, -2.22], ["N", -4.07, -13.54, -2.25], ["N", 0.0, -15.83, 0.04], ["N", 2.25, -13.55, 0.36], ["N", 4.47, -11.3, 0.04], ["N", -4.52, -15.84, 0.03], ["N", -4.52, -6.55, -4.51], ["N", 4.25, -13.57, 2.3], ["N", 6.76, -11.31, 2.29], ["N", -2.24, -15.84, 2.3], ["N", -2.67, -9.03, -4.39], ["N", 0.03, -6.97, -4.54], ["N", 2.24, -4.51, -4.49], ["N", -6.59, -9.06, -4.35], ["N", -2.27, -10.69, -2.2], ["N", -0.16, -9.04, -2.82], ["N", 2.27, -6.78, -2.27], ["N", -6.77, -11.04, -2.27], ["N", -2.27, -13.7, -0.15], ["N", -0.47, -11.28, -0.04], ["N", 2.28, -9.05, 0.26], ["N", 4.49, -6.78, 0.03], ["N", -3.96, -11.29, -0.04], ["N", 0.25, -13.56, 2.28], ["N", 2.25, -10.92, 2.29], ["N", 4.45, -9.06, 2.4], ["N", -4.47, -13.58, 2.27], ["N", -6.74, -7.04, -2.29], ["N", 2.27, -13.59, 4.26], ["N", 4.5, -10.97, 4.55], ["N", -4.51, -15.84, 4.52], ["N", -4.82, -9.05, -2.45], ["N", -2.27, -7.27, -2.28], ["N", 0.02, -4.48, -2.26], ["N", -8.76, -9.04, -2.3], ["N", -2.24, -9.09, 0.05], ["N", 0.01, -6.78, 0.03], ["N", 2.27, -4.49, 0.2], ["N", -6.76, -9.04, -0.24], ["N", -2.22, -11.3, 2.32], ["N", 0.22, -9.05, 2.27], ["N", 2.28, -7.2, 2.29], ["N", -7.24, -11.33, 2.27], ["N", -2.24, -13.57, 4.51], ["N", 0.02, -11.33, 4.76], ["N", 2.42, -9.07, 4.48], ["N", 4.51, -7.24, 4.54], ["N", 0.01, -18.11, -6.78], ["N", -6.75, -4.26, 0.02], ["N", 6.55, -18.09, -4.47], ["N", 9.02, -15.84, -4.13], ["N", -0.01, -20.36, -4.5], ["N", -4.49, -6.81, -0.01], ["N", -2.27, -4.51, 0.03], ["N", -0.01, -2.26, 0.0], ["N", -9.02, -6.78, -0.01], ["N", -4.45, -9.05, 2.26], ["N", -2.24, -6.78, 2.26], ["N", 0.4, -4.53, 2.25], ["N", -4.51, -15.97, -9.07], ["N", 2.29, -15.84, -6.73], ["N", 4.52, -13.57, -6.77], ["N", 6.76, -11.3, -6.81], ["N", -2.26, -15.85, -6.81], ["N", 2.49, -18.1, -4.46], ["N", 4.52, -16.07, -4.48], ["N", 6.77, -13.58, -4.5], ["N", -2.27, -13.59, -9.06], ["N", 0.01, -11.3, -9.06], ["N", 2.23, -8.8, -9.04], ["N", 4.28, -6.78, -9.03], ["N", -4.52, -11.33, -9.05], ["N", 0.0, -13.57, -6.77], ["Si", 4.53, -18.11, -4.45], ["Si", 2.27, -6.84, -9.05], ["Si", 0.3, -8.79, -4.6], ["Si", -2.26, -13.9, -1.96], ["Si", 2.24, -13.8, 2.29], ["Si", -4.59, -9.29, -4.4], ["Si", -1.96, -8.99, -2.75], ["Si", -2.23, -10.81, -0.38], ["Si", 2.1, -9.06, 2.12], ["Si", 4.21, -9.05, 4.18], ["Si", -6.72, -9.06, -2.35], ["Si", 2.24, -4.22, 2.05], ["Zr", 6.76, -13.55, -6.76], ["Zr", 2.28, -20.38, -4.51], ["Zr", 6.76, -15.83, -4.44], ["Zr", 9.0, -13.6, -4.49], ["Zr", 0.0, -13.57, -9.06], ["Zr", 2.23, -11.3, -9.04], ["Zr", 4.48, -9.02, -9.04], ["Zr", -2.28, -18.08, -6.78], ["Zr", 0.01, -15.86, -6.78], ["Zr", 2.27, -13.56, -6.76], ["Zr", 4.54, -11.32, -6.77], ["Zr", -0.05, -18.11, -4.51], ["Zr", 2.27, -15.83, -4.48], ["Zr", 4.53, -13.56, -4.5], ["Zr", 6.78, -11.33, -4.49], ["Zr", 0.0, -20.36, -2.23], ["Zr", 2.26, -18.11, -2.23], ["Zr", 4.48, -15.86, -2.2], ["Zr", 6.76, -13.59, -2.23], ["Zr", -4.5, -13.55, -9.06], ["Zr", -2.26, -11.27, -9.0], ["Zr", -0.03, -9.03, -9.02], ["Zr", -4.53, -15.85, -6.75], ["Zr", -2.27, -13.56, -6.81], ["Zr", -0.02, -11.3, -6.75], ["Zr", 2.28, -9.06, -6.81], ["Zr", 4.52, -6.77, -6.76], ["Zr", -2.27, -15.82, -4.54], ["Zr", -0.03, -13.61, -4.5], ["Zr", 2.2, -11.34, -4.5], ["Zr", 4.51, -9.03, -4.5], ["Zr", -2.25, -18.1, -2.23], ["Zr", 0.03, -15.85, -2.21], ["Zr", 2.24, -13.56, -2.23], ["Zr", 4.46, -11.31, -2.22], ["Zr", 0.0, -18.11, 0.02], ["Zr", 2.24, -15.83, 0.04], ["Zr", 4.49, -13.59, 0.04], ["Zr", 6.76, -11.33, 0.04], ["Zr", -4.52, -11.3, -6.77], ["Zr", -2.3, -9.04, -6.72], ["Zr", -0.03, -6.76, -6.8], ["Zr", 2.24, -4.52, -6.78], ["Zr", -4.52, -13.56, -4.51], ["Zr", -2.25, -11.37, -4.54], ["Zr", 2.3, -6.73, -4.48], ["Zr", -4.55, -15.82, -2.23], ["Zr", 0.02, -11.32, -2.27], ["Zr", 2.22, -9.05, -2.21], ["Zr", 4.5, -6.78, -2.21], ["Zr", -2.25, -15.93, 0.07], ["Zr", -0.01, -13.56, 0.01], ["Zr", 2.22, -11.3, 0.01], ["Zr", 4.51, -9.02, 0.02], ["Zr", -2.28, -18.12, 2.28], ["Zr", 0.0, -15.81, 2.28], ["Zr", 4.48, -11.34, 2.28], ["Zr", -6.78, -11.36, -4.51], ["Zr", -2.27, -6.71, -4.54], ["Zr", -0.01, -4.52, -4.51], ["Zr", -4.56, -11.31, -2.21], ["Zr", 0.01, -6.74, -2.24], ["Zr", 2.26, -4.52, -2.25], ["Zr", -4.51, -13.54, 0.02], ["Zr", 0.01, -9.02, 0.07], ["Zr", 2.25, -6.8, 0.01], ["Zr", -4.46, -15.83, 2.29], ["Zr", -2.23, -13.56, 2.26], ["Zr", -0.03, -11.32, 2.25], ["Zr", 4.53, -6.76, 2.24], ["Zr", -2.2, -15.83, 4.55], ["Zr", 0.03, -13.56, 4.55], ["Zr", 2.25, -11.34, 4.53], ["Zr", -4.52, -6.79, -2.25], ["Zr", -2.26, -4.47, -2.24], ["Zr", -0.05, -2.21, -2.26], ["Zr", -6.76, -11.31, 0.0], ["Zr", -4.53, -9.05, 0.01], ["Zr", -2.24, -6.78, -0.02], ["Zr", -0.04, -4.52, -0.04], ["Zr", -4.38, -11.32, 2.24], ["Zr", -2.23, -9.06, 2.33], ["Zr", 0.04, -6.78, 2.28], ["Zr", -4.5, -13.6, 4.53], ["Zr", -2.23, -11.34, 4.59], ["Zr", 0.04, -9.06, 4.57], ["Zr", -9.0, -8.99, -0.07], ["Zr", -6.75, -6.82, -0.03], ["Zr", -4.5, -4.53, -0.01], ["Zr", -2.26, -2.24, 0.0], ["Zr", 6.77, -9.05, 6.78], ["Zr", -6.71, -9.09, 2.23]]}, "run_times": ["relaxations with the learned potential PET-MAD, and not DFT, 4 runs (208 atoms): 28 to 87 s each on 4 vCPUs (AMD EPYC).", "PBEsol relaxation, in VASP, 8 runs (208 atoms): 1,912 to 12,125 s each on 32 vCPUs (AMD EPYC, Intel Xeon).", "r²SCAN single point with optical matrix elements, in VASP, 6 runs (208 atoms): 1,639 to 3,805 s each on 32 vCPUs (AMD EPYC, Intel Xeon).", "PBEsol single point with optical matrix elements, in VASP, 6 runs (208 atoms): 1,236 to 3,052 s each on 32 vCPUs (AMD EPYC, Intel Xeon).", "LDA single point with optical matrix elements, in VASP, 6 runs (208 atoms): 1,789 to 3,125 s each on 32 vCPUs (AMD EPYC, Intel Xeon)."]}